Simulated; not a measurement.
{"formula": "Ca3Al3NbSi2O14", "space_group": "P321", "property": "surface energy and band edges", "of": {"face": "(1 1 -2 1)", "terminations": ["2 O, with O at 0.31 Å, Si (out of SiO) at 0.77 Å and O at 0.85 Å beneath it as cut", "O (out of SiO2), with O at 0.99 Å beneath it as cut"]}, "method": {"name": "r²SCAN on a slab", "program": "dft"}, "notes": ["The cut isn't flat, but goes round some atoms.", "The cut breaks 11.4 Ca–O (2.36 to 2.84 Å), 3.4 Nb–O (1.98 Å), 1.1 Al–O (1.78 Å) and 1.1 Si–O (1.64 Å) bonds per nm², for the two new faces together.", "The slab's two sides differ, so its energy and stress are their means, and any pair of numbers is in the order of the terminations.", "The slab is bare and stoichiometric. A learned potential (PET-OMat) chose its cut and starting positions, from which r²SCAN relaxed it, with its middle held.", "The remaining notes are on the crystal's structure and ground state.", "In a wide-gap oxide of Ti, V, Nb, Ta, Mo or W, the gap in r²SCAN is typically 0 to 15% below the measured edge of absorption, by our tests."], "caution": "Some of these results are doubtful; see the notes after them.", "values": {"mean_surface_energy_J_per_m2": null, "ionisation_energy_eV": null, "electron_affinity_eV": null}, "structure": {"cell": {"a": 8.011, "c": 4.911}, "sites": [["Ca", "3e", 0.4232, 0, 0], ["Al", "3f", 0.7435, 0, 0.5], ["Nb", "1a", 0, 0, 0], ["Si", "2d", "1/3", "2/3", 0.4558], ["O", "2d", "1/3", "2/3", 0.7812], ["O", "6g", 0.0905, 0.2269, 0.7579], ["O", "6g", 0.155, 0.6835, 0.3197]], "relaxed_in": "r²SCAN", "starting_structure": "a calculated one from the Materials Cloud three-dimensional crystals database, as copied in the data set Massive Atomic Diversity", "slab": {"atoms": 138, "thickness_A": 18.6, "surface_cell": {"a": 9.4, "b": 9.4, "gamma": 95.2}}}, "ground_state": {"method": "r²SCAN", "program": "dft", "energy_above_hull_meV_per_atom": 17, "magnetic_order": "none"}, "notes_on_the_results": {"notes": ["More than 3.5 Å below the face, neighbouring atoms move 0.5 Å against each other as the slab relaxes, so it may no longer be a piece of this crystal. So its figures are unreliable, and none is given as a value."], "on_the_method": {"known_error": "None applies, since it gives no value."}}, "run_times": {"this_property": ["The learned potential PET-OMat, first guess at the structure, which DFT may not use (23 atoms): 12 s on 4 vCPUs (Intel Xeon).", "The learned potential PET-OMat, screening and relaxations of candidate slabs, 5 runs (at most 128 atoms): from 2.2 min (1 face) to 14 min (13 faces) on 16 vCPUs, summing to 24 min.", "r²SCAN relaxation in a fixed cell, 6 runs (cell with vacuum): from 31 s (46 atoms, 8 k-points, 6 steps) to 2.3 min (138 atoms, 4 k-points, 9 steps) on 16 vCPUs (AMD EPYC), summing to 7.3 min.", "r²SCAN single point, 22 runs: from 22 s (23 atoms, 686 k-points) to 9.2 min (138 atoms, 36 k-points, cell with vacuum) on 16 vCPUs (AMD EPYC), summing to 60 min.", "r²SCAN single point, 7 runs: from 12 s (23 atoms, 45 k-points) to 52 s (23 atoms, 108 k-points) on 4 vCPUs (AMD EPYC), summing to 3.5 min.", "r²SCAN single point with band energies, 3 runs (cell with vacuum): from 73 s (69 atoms, 15 k-points, bands at 22 k-points) to 3.3 min (138 atoms, 9 k-points, bands at 14 k-points) on 16 vCPUs (AMD EPYC), summing to 7.4 min.", "r²SCAN single point with band energies, 2 runs (23 atoms, 36 k-points, bands at 1 k-point): 12 to 18 s each on 4 vCPUs (AMD EPYC).", "HSE06 single point with band energies (23 atoms, 36 k-points, bands at 5 k-points): 55 s on 16 vCPUs (Intel Xeon).", "HSE06 single point (46 atoms, 6 k-points, cell with vacuum): 5.7 min on 16 vCPUs (AMD EPYC).", "Together these used 28 vCPU-hours.", "These runs were for 7 cuts of its faces together."]}}